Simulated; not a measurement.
{"formula": "NbCoNi4", "space_group": "F-43m", "property": "magnetic moments under pressure", "method": {"name": "r²SCAN, from cells of slightly less and more volume with the shape and atoms relaxed, at 0 K", "program": "dft", "known_error": "In our tests of r²SCAN on three strongly magnetic metals, the net moment's fall with pressure was within 12% of the measured one in two of them, but three times too small in YFe₂, and in 29 crystals whose d ln m/d ln V was 1 or more, another meta-GGA found no magnetic order in half, and typically differed by a factor of two in the rest."}, "notes": ["The remaining notes are on the crystal's structure and ground state.", "r²SCAN puts the magnetic metals Cr, Fe and Co too low in energy beside many of their compounds, so one that has been made can seem unstable, most of all where that element is among its competing phases.", "r²SCAN can give a metal moments that are too large, or that the real one lacks, and can choose the wrong order."], "structure": {"cell": {"a": 6.559}, "sites": [["Nb", "4a", 0, 0, 0], ["Co", "4c", 0.25, 0.25, 0.25], ["Ni", "16e", 0.6242, 0.6242, 0.6242]], "relaxed_in": "r²SCAN", "starting_structure": "a calculated one from the Alexandria database"}, "values": {"log_moment_slope_with_log_volume": 0.76, "hydrostatic_bulk_modulus_GPa": 222}, "ground_state": {"method": "r²SCAN", "program": "dft", "energy_above_hull_meV_per_atom": 46, "magnetic_order": "ferromagnetic"}, "notes_on_the_results": {"notes": ["With 2% less and more volume (steps of 0.02 in ln V), and the shape and atoms relaxed, in the same magnetic order, the pressure changes by +4.65 and −4.24 GPa, which is a bulk modulus of 222 GPa.", "The integral of the spin density's size, which is 0.54 μB per atom, changes by −1.49% when squeezed and by +1.53% when stretched, so d ln m/d ln V is 0.76. The net moment changes by −0.026 and +0.025 μB per formula unit."]}, "run_times": {"this_property": ["r²SCAN relaxation in a fixed cell, 3 runs (6 atoms, 11×11×11 k-mesh, spin-polarised): from 11 s (3 steps) to 29 s (2 steps) on 16 vCPUs (Intel Xeon), summing to 57 s."]}}